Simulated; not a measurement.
{"formula": "Cu2InAlTe4", "space_group": "I-4", "property": "point defect", "of": {"defect": "Al on In's site"}, "method": {"name": "HSE06 supercell at one k-point, with the atoms held where r²SCAN+rVV10 left them after a search in PBEsol, and corrected for its size", "program": "VASP 6.6.1, with our DFT code for the band gap and the permittivities, and pydefect 0.10.1 for the correction", "known_error": "This sort of defect wasn't checked systematically, but donors' levels deeper than 0.1 eV were 0.3 eV from measured ones on average, and anion vacancies' 0.5 eV."}, "notes": ["Charges from +2 to −2 were calculated, in a supercell of 48 atoms whose images lie 11.4 Å apart. There, at one mean-value k-point, away from Γ, VASP relaxed 14 defect structures with PBEsol, and then, with r²SCAN+rVV10, the best at each charge that the defect held. A relaxation stops, often at its first step in the second functional, once it is predicted to gain under 4 meV more in the first or 8 meV in the second, and that gain is counted. One that runs out of steps may have up to 50 meV left. The size correction (after Kumagai and Oba) uses a static permittivity of 11.6 to 11.9 by axis.", "An electron that might trap itself beside it wasn't sought. Only the nearest neighbours are listed, so longer bonds may be left out.", "The remaining notes are on the crystal's structure and ground state.", "r²SCAN+rVV10 puts Cu's and Ag's filled d levels too high, so such a compound's gap is typically 0.6 to 1.1 eV too narrow, and can close.", "With spin–orbit coupling a gap in r²SCAN+rVV10 is usually too narrow, so it needn't be nearer the real one than the gap without."], "structure": {"cell": {"a": 6.106, "c": 12.182}, "sites": [["Cu", "2a", 0, 0, 0], ["Cu", "2c", 0, 0.5, 0.25], ["In", "2b", 0, 0, 0.5], ["Al", "2d", 0, 0.5, 0.75], ["Te", "8g", 0.2286, 0.2372, 0.1303]], "relaxed_in": "r²SCAN+rVV10", "starting_structure": "a calculated one, made by putting other elements into a structure from the Materials Project or the Crystallography Open Database and relaxing it with the learned potential PET-OMat"}, "values": {"host_band_gap_eV": 1.55, "stable_charges": [0], "transition_levels": []}, "ground_state": {"method": "r²SCAN+rVV10", "program": "our DFT code", "energy_above_hull_meV_per_atom": 2, "magnetic_order": "none"}, "notes_on_the_results": {"notes": ["VASP then ran HSE06 on two of the defect's structures and on the perfect cell, with the atoms held. Those are the states that were stable in r²SCAN or might become so, and the hybrid hasn't tested any other charge. The valence-band top is the perfect cell's highest level, moved by r²SCAN's step from its k-point to the true top, and the gap of 1.5 eV is HSE06's by our DFT code. These values leave out spin–orbit coupling, which narrows the ground state's gap by 0.18 eV.", "The defect is neutral at every Fermi level, with no level found in the gap. No positive state was found to be stable in the gap. No negative state was found to be stable in the gap (though the crossing (0/−2) lies only 0.33 eV inside the conduction band).", "Counting from the valence-band top, the study from r²SCAN+rVV10's energies, in the same gap, has no level in the gap.", "At a charge of 0, it has 4 Te at 2.65 Å, where In had 4 Te at 2.80 Å."]}, "run_times": {"this_property": ["Our DFT code, r²SCAN single point, 2 runs (8 atoms): 8 s (4×4×4 k-mesh) and 15 s (200 k-points) on 4 vCPUs (AMD EPYC).", "Our DFT code, r²SCAN single point with band energies, 3 runs (8 atoms): from 12 s (4×4×4 k-mesh, bands at 23 k-points) to 22 s (4×4×4 k-mesh, bands at 62 k-points) on 4 vCPUs (AMD EPYC), summing to 46 s.", "Our DFT code, HSE06 single point with band energies (8 atoms, 75 k-points, bands at 2 k-points): 67 s on 16 vCPUs (AMD EPYC).", "Our DFT code, r²SCAN DFPT Γ-point phonons, permittivity and Born charges with their ground state (8 atoms, 5×5×5 k-mesh, 7×7×7 k-mesh for the density and further k-points of its own for the field's response): 89 s on 16 vCPUs (AMD EPYC).", "pydefect, finite-size charge corrections, 15 runs: 2 to 3 s each on 4 vCPUs, summing to 33 s.", "Its runs, timed or not, include those on the perfect crystal, and the semilocal search for the defect's structures."]}}